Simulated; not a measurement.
{"formula": "CeFe4B4", "space_group": "P4_2/n", "property": "magnetic moments under pressure", "method": {"name": "r²SCAN, from cells of slightly less and more volume with the shape and atoms relaxed, at 0 K", "program": "dft", "known_error": "In our tests of r²SCAN on three strongly magnetic metals, the net moment's fall with pressure was within 12% of the measured one in two of them, but three times too small in YFe₂, and in 29 crystals whose d ln m/d ln V was 1 or more, another meta-GGA found no magnetic order in half, and typically differed by a factor of two in the rest."}, "notes": ["The remaining notes are on the crystal's structure and ground state.", "r²SCAN leaves the 4f electron of trivalent Ce at the Fermi level, which can make an insulator a metal. A partly filled 4f shell has several states in r²SCAN, and a calculation can end in one that is up to 0.1 eV per atom above the lowest. r²SCAN puts the magnetic metals Cr, Fe and Co too low in energy beside many of their compounds, so one that has been made can seem unstable, most of all where that element is among its competing phases.", "r²SCAN can give a metal moments that are too large, or that the real one lacks, and can choose the wrong order."], "caution": "Some of these results are doubtful; see the notes after them.", "values": {"log_moment_slope_with_log_volume": 5.13, "hydrostatic_bulk_modulus_GPa": 135}, "structure": {"origin_choice": 2, "cell": {"a": 7.041, "c": 3.839}, "sites": [["Ce", "2a", 0.25, 0.25, 0.25], ["Fe", "8g", 0.1176, 0.6334, 0.1423], ["B", "8g", 0.0492, 0.916, 0.1429]], "relaxed_in": "r²SCAN", "starting_structure": "a calculated one from the Materials Project"}, "ground_state": {"method": "r²SCAN", "program": "dft", "energy_above_hull_meV_per_atom": 58, "magnetic_order": "antiferromagnetic"}, "notes_on_the_results": {"notes": ["With 2% less and more volume (steps of 0.02 in ln V), and the shape and atoms relaxed, in the same magnetic order, the pressure changes by +2.81 and −2.59 GPa, which is a bulk modulus of 135 GPa. Each 1% of volume changes a by 0.33% and c by 0.34%.", "The integral of the spin density's size, which is 0.86 μB per atom, changes by −10.96% when squeezed and by +9.57% when stretched, so d ln m/d ln V is 5.13.", "Its elastic constants didn't settle whether the structure is mechanically stable, and these results are for it with its symmetry kept."]}, "run_times": {"this_property": ["r²SCAN relaxation in a fixed cell, 5 runs (36 atoms, 256 k-points, spin-polarised): from 2.3 min (1 step) to 5.9 min (5 steps) on 16 vCPUs (AMD EPYC), summing to 20 min."]}}